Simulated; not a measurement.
{"formula": "AgCrSnSe4", "space_group": "Imma", "property": "altermagnetism and spin splitting", "method": {"name": "r²SCAN", "program": "dft", "known_error": "Its classing of a given order agreed with a second analysis for all 137 antiferromagnets in our tests, so it is as sure as the calculated order and structure."}, "notes": ["The values leave out spin–orbit coupling.", "The remaining notes are on the crystal's structure and ground state.", "r²SCAN can choose the wrong magnetic order, or give one to a crystal that really has none."], "caution": "The crystal's structure or ground state is in some doubt; see the notes after the results.", "structure": {"cell": {"a": 7.699, "b": 7.929, "c": 10.952}, "sites": [["Ag", "4e", 0, 0.25, 0.641], ["Cr", "4c", 0.25, 0.25, 0.25], ["Sn", "4a", 0, 0, 0], ["Se", "8h", 0, 0.0345, 0.2451], ["Se", "8i", 0.2421, 0.25, 0.0158]], "relaxed_in": "r²SCAN", "starting_structure": "a calculated one from the Materials Project"}, "values": {"is_altermagnet": false, "largest_spin_moment_within_a_sphere_μB": 2.92, "best_other_order_less_best_altermagnet_meV_per_magnetic_atom": -30}, "ground_state": {"method": "r²SCAN", "program": "dft", "energy_above_hull_meV_per_atom": 0, "magnetic_order": "antiferromagnetic"}, "notes_on_the_results": {"notes": ["In the calculated order, spins are parallel out to 3.85 Å, and opposed in all of the Cr–Cr pairs at 6.76 Å and in none at 7.70 Å. The real crystal's pattern can be another.", "It isn't an altermagnet, since a translation takes one spin's atoms to the other's, which makes the two spins' bands the same at every k-point. Of the orders that were searched, the best altermagnet lies 30 meV per Cr higher. That compares the best order of each sort on the structure and k-points of the search's rougher runs, and so leaves out what each gains by relaxing.", "The remaining notes are on the crystal's structure and ground state.", "The ground state's band edges weren't searched for again with spin–orbit coupling, so its gap with that may be too wide.", "Without a U, the gap in r²SCAN of a compound with moments on an open d shell can be several times too narrow."]}}